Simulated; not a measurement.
{"formula": "Cu2InSi", "space_group": "P2_1/m", "property": "plasma frequency and Fermi velocity", "method": {"name": "r²SCAN", "program": "The DFT code and BoltzTraP2 26.3.1", "known_error": "In our tests on 28 metals, its plasma frequencies missed the measured ones by 13% in the median and were mostly too high, most of all in the magnets Fe and FeSn, at 1.7 and 2.6 times the measured."}, "notes": ["BoltzTraP2 interpolated the bands from 1222 irreducible k-points. The sums over the Fermi surface are at 300 K, without spin–orbit coupling. The plasma frequency is Drude's, unscreened. All electrons are taken to have one mean free path λ, which isn't calculated. Correlations that make electrons heavier are left out."], "structure": {"cell": {"a": 4.034, "b": 4.945, "c": 6.351, "beta": 98.59}, "sites": [["Cu", "4f", 0.1974, 0.0042, 0.1947], ["In", "2e", 0.2504, 0.25, 0.5906], ["Si", "2e", 0.6721, 0.25, 0.1045]], "relaxed_in": "r²SCAN", "starting_structure": "a calculated one from the Alexandria database"}, "values": {"plasma_frequency_eV": 6.24, "rms_fermi_velocity_1e5_m_per_s": 9.22, "resistivity_times_mean_free_path_1e-16_ohm_m2": 12.5, "lowest_plasma_frequency_eV": 5.88, "highest_plasma_frequency_eV": 6.73, "resistivity_times_mean_free_path_along_best_axis_1e-16_ohm_m2": 10.9, "resistivity_times_mean_free_path_along_worst_axis_1e-16_ohm_m2": 13.8}, "ground_state": {"method": "r²SCAN", "program": "dft", "energy_above_hull_meV_per_atom": 90, "magnetic_order": "none"}, "notes_on_the_results": {"notes": ["The plasma frequency is 6.73 eV at 2° from the normal to the bc plane, 6.09 at 2° from c and 5.88 along b, with a root mean square of 6.24. On their own k-mesh, these sums have 0.27 states per eV and atom at the Fermi level.", "The resistivity times λ is 10.9 × 10⁻¹⁶ Ω m² at 3° from the normal to the bc plane, 13.3 along b and 13.8 at 3° from c, with a harmonic mean of 12.5."]}, "run_times": {"this_property": ["r²SCAN single point with band energies, 5 runs (8 atoms, 360 k-points): from 7 s (bands at 473 k-points) to 19 s (bands at 1,222 k-points) on 16 vCPUs, summing to 60 s.", "BoltzTraP2, band interpolation and Boltzmann transport, 3 runs (8 atoms): from 12 s (7 bands, 180 irreducible k-points) to 26 s (8 bands, 1,222 irreducible k-points) on 4 vCPUs (AMD EPYC), summing to 57 s.", "Together these used 20 vCPU-minutes."]}}